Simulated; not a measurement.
{"formula": "NdPSe4", "space_group": "P-1", "property": "effective masses", "method": {"name": "r²SCAN+rVV10 without spin–orbit coupling or phonons, as the bare bands' conductivity masses, averaged over each edge's carriers at 300 K", "program": "Our DFT code and BoltzTraP2 26.3.1", "known_error": "We have no test with 4f electrons in the core, and in our tests against HSE06 with spin–orbit coupling, r²SCAN's mean masses were 8% off for the electrons of 12 semiconductors and 13% off for the holes of nine, which were mostly too light."}, "notes": ["A carrier's mass is the harmonic mean over directions.", "The distance to the next band is the least at one k-point, among the states within 0.1 eV of the edge.", "Real 4f levels, which are left out, can lie within the gap, and then take the place of a band edge.", "Coordinates of k are in the reciprocal axes of the conventional cell.", "The remaining notes are on the crystal's structure and ground state.", "Nd is calculated as trivalent, with its 4f electrons held in the core, so their moment and levels are left out. Its PAW file is pslibrary's, regenerated with an added f projector that was set by agreement with VASP.", "The gap in r²SCAN+rVV10 is typically 20 to 30% too narrow, by our tests."], "caution": "The crystal's structure or ground state is in some doubt; see the notes after the results.", "structure": {"cell": {"a": 6.77, "b": 6.847, "c": 7.293, "alpha": 87.55, "beta": 86.97, "gamma": 86.23}, "sites": [["Nd", "2i", 0.2092, 0.2245, 0.0638], ["P", "2i", 0.2997, 0.7563, 0.7884], ["Se", "2i", 0.0954, 0.0162, 0.7325], ["Se", "2i", 0.1091, 0.5113, 0.7465], ["Se", "2i", 0.3658, 0.7604, 0.0856], ["Se", "2i", 0.4371, 0.2553, 0.392]], "relaxed_in": "r²SCAN+rVV10", "starting_structure": "a calculated one from the Open Quantum Materials Database"}, "values": {"electron_mass_mₑ": 0.87, "electron_masses_by_direction_mₑ": {"at 11° from [110]": 0.62, "at 17° from [1−10]": 0.72, "at 16° from c": 2.3}, "electron_mass_within_layers_mₑ": 0.69, "electron_density_of_states_mass_mₑ": 1.6, "effective_density_of_conduction_states_at_300_K_per_cm3": 4.9e+19, "conduction_bottom_at": "near k = (0.07, 0.01, 0.29)", "distance_to_the_next_conduction_band_eV": 0.32, "hole_mass_mₑ": 1.6, "hole_masses_by_direction_mₑ": {"at 13° from the normal to the ac plane": 0.93, "at 22° from [101]": 1.5, "at 23° from [10−1]": 13}, "hole_mass_within_layers_mₑ": 1.6, "hole_density_of_states_mass_mₑ": 3.0, "effective_density_of_valence_states_at_300_K_per_cm3": 1.3e+20, "valence_top_at": "zone-boundary point k = (0, 0, 0.5)", "distance_to_the_next_valence_band_eV": 0.1}, "ground_state": {"method": "r²SCAN+rVV10", "program": "our DFT code", "energy_above_hull_meV_per_atom": 26, "magnetic_order_without_4f_moments": "none"}, "notes_on_the_results": {"notes": ["The remaining notes are on the crystal's structure and ground state.", "The crystal lies 26 meV per atom above another structure of this formula, one built by analogy with a form of NdPS₄, in space group I4_1/acd."]}, "run_times": {"this_property": ["Our DFT code, r²SCAN+rVV10 single point with band energies, 5 runs (12 atoms, 36 k-points): from 10 s (bands at 267 k-points) to 50 s (bands at 320 k-points) on 16 vCPUs, summing to 2.6 min.", "Our DFT code, r²SCAN+rVV10 single point with band energies (12 atoms, 36 k-points, bands at 1 k-point): 18 s on 4 vCPUs (Intel Xeon).", "BoltzTraP2, band interpolation and Boltzmann transport (12 atoms, 5 bands, 588 irreducible k-points): 8 s on 4 vCPUs (Intel Xeon).", "Together these used 44 vCPU-minutes."]}}